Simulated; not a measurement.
{"formula": "Mg2Ir2Sn", "space_group": "C2/c", "property": "relaxed structure and formation energy", "method": {"name": "r²SCAN", "program": "our DFT code", "known_error": "On alloys and other crystals with few anions or none in our tests, it missed measured formation enthalpies by 0.05 eV per atom and volumes by 1.5% on average. Its competing phases and elements may have used any of our builds. Put on one zero, their energies agreed within 0.13 meV per atom in nine of ten, but about one magnetic run in fifty ended in another state."}, "notes": ["The values with spin–orbit coupling rest on a further run, with no atom moved. All the others leave it out. In our tests on six compounds, our DFT code and VASP differed by 0.01 eV per atom on average in the coupling's effect on the formation energy.", "The hull is built from a list of measured and predicted phases of these elements, in the same method. Most of those were relaxed by a learned potential and then loosely by DFT, which in a few left the potential's cell as it was.", "In our tests the cohesive energies of 22 transition metals missed by 0.4 eV per atom on average, and a compound carries its elements' errors in proportion.", "The states at the Fermi level are averaged over about 0.1 eV.", "The formation energy is relative to hcp Mg, fcc Ir and grey Sn.", "Our list of phases has no other structure of this formula, so none was compared.", "r²SCAN puts grey tin, the reference for Sn, about 0.1 eV per atom too far below white tin, the metal (against the real difference in Mehl et al., arXiv:2010.07168). So a metal's formation energy can be about 0.1 eV too high for each Sn atom, as our fit to measured intermetallics also finds, with a wide scatter. That changes its energy above the hull only where elemental Sn is a competing phase."], "structure": {"cell": {"a": 9.941, "b": 5.124, "c": 7.718, "beta": 107.01}, "sites": [["Mg", "8f", 0.1523, 0.1587, 0.153], ["Ir", "8f", 0.1386, 0.3382, 0.5137], ["Sn", "4e", 0, 0.6509, 0.25]], "relaxed_in": "r²SCAN", "before_relaxation": {"source": "a guess, made by putting other elements into a known structure and scaling its cell", "space_group": "C2/c", "cell": {"a": 9.36, "b": 5.592, "c": 7.37, "beta": 102.34}, "sites": [["Mg", "8f", 0.146, 0.1376, 0.1425], ["Ir", "8f", 0.1443, 0.3459, 0.5085], ["Sn", "4e", 0, 0.5942, 0.25]]}}, "values": {"formation_energy_eV_per_atom": -0.336, "energy_above_hull_meV_per_atom": 102, "cohesive_energy_eV_per_atom": 4.52, "band_gap_eV": 0.0, "states_at_fermi_level_per_eV_per_atom": 0.2, "unenhanced_sommerfeld_coefficient_mJ_per_K2_per_mol_of_atoms": 0.46, "density_g_per_cm3": 9.75, "volume_Å3_per_atom": 18.8, "magnetic_order": "none", "formation_energy_with_spin_orbit_eV_per_atom": -0.321, "band_gap_with_spin_orbit_eV": 0.0, "states_at_fermi_level_with_spin_orbit_per_eV_per_atom": 0.18, "dimensions_of_bonding": 3, "is_polar": false, "nearest_neighbours_Å": {"Ir–Ir": 2.46, "Ir–Sn": 2.59, "Mg–Ir": 2.75}, "neighbours": {"Mg": "6 Ir at 2.75 to 3.20 Å, 4 Sn at 3.14 to 3.32 Å and 2 Mg at 3.30 Å", "Ir": "1 Ir at 2.46 Å, 2 Sn at 2.59 and 2.64 Å and 6 Mg at 2.75 to 3.20 Å [1 more Ir at 3.17 Å]", "Sn": "4 Ir (2 at 2.59 and 2 at 2.64 Å) and 8 Mg at 3.14 to 3.32 Å"}, "lowest_mixture_of_other_formulas": [{"formula": "Mg2Ir3Sn", "space_group": "P-3m1", "share_of_atoms": 0.6, "formation_energy_eV_per_atom": -0.427, "structure_is_by_analogy": true}, {"formula": "Mg2IrSn", "space_group": "P6_3/mmc", "share_of_atoms": 0.4, "formation_energy_eV_per_atom": -0.452, "structure_is_from": "OQMD"}], "energy_above_that_mixture_meV_per_atom": 102}, "notes_on_the_results": {"notes": ["DFT reaches this structure both by itself and after a learned potential has taken the relaxation's first steps. No distortion of lower symmetry was looked for, except any that an order of spins or orbitals brings, so the crystal may be unstable against one.", "No lower state came from starting with parallel spins.", "It has no gap, as the valence and conduction bands overlap, by at least 0.51 eV.", "With spin–orbit coupling it has no gap, as the valence and conduction bands overlap by at least 0.35 eV. Without it there is none, as they overlap by at least 0.51 eV. The two overlaps come from different k-points, so a change in them needn't all be the coupling's."]}, "run_times": {"relaxation_and_ground_state": ["The learned potential PET-MAD, first guess at the structure, which DFT may not use (10 atoms): 14 s on 4 vCPUs (AMD EPYC).", "Our DFT code, r²SCAN single point, 3 runs (10 atoms): from 15 s (192 k-points, light settings) to 22 s (64 k-points, spin-polarised) on 4 vCPUs (Intel Xeon), summing to 57 s.", "Our DFT code, r²SCAN single point, 3 runs (10 atoms): from 7 s (192 k-points, spin-polarised, light settings) to 17 s (480 k-points) on 16 vCPUs (Intel Xeon), summing to 37 s.", "Our DFT code, r²SCAN relaxation, 3 runs (10 atoms): from 8 s (84 k-points, 6 steps) to 9 s (96 k-points, 2 steps) on 16 vCPUs, summing to 26 s.", "Our DFT code, r²SCAN single point with band energies (10 atoms, 240 k-points, bands at 356 k-points): 12 s on 16 vCPUs (AMD EPYC).", "Our DFT code, r²SCAN single point with band energies, 2 runs (10 atoms, 240 k-points): 28 s (bands at 15 k-points) and 29 s (bands at 20 k-points) on 4 vCPUs (Intel Xeon).", "Our DFT code, r²SCAN single point with density of states (10 atoms, 98 k-points, 784-point k-mesh for the density of states): 17 s on 16 vCPUs (Intel Xeon).", "Our DFT code, r²SCAN+SOC single point with density of states (10 atoms, 98 k-points, 784-point k-mesh for the density of states): 41 s on 16 vCPUs (Intel Xeon).", "Our DFT code, r²SCAN+SOC single point with band energies (10 atoms, 98 k-points, bands at 13 k-points): 13 s on 16 vCPUs (Intel Xeon).", "Together these used 47 vCPU-minutes."]}}